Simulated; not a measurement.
{"formula": "Mg13In3", "space_group": "Amm2", "property": "Bader charges", "method": {"name": "r²SCAN, with Bader's analysis of an all-electron density by linearised augmented plane waves (LAPW), on the structure that was relaxed by PAW", "program": "The DFT code, after a first analysis in the DFT code", "known_error": "LAPW is used since a first analysis by PAW showed a very flat density between the atoms. There a small change of the density can create, remove or multiply the electrons outside the atoms, and the DFT code warns that even a small error or strain can change an atom's charge by over 1 e. We give no figure for LAPW's own error, and these values are for one functional, one volume and one k-mesh, and for its default basis. A larger basis can still change or remove a faint maximum."}, "notes": ["Sites are numbered by element in the order of the structure's list, and are given only where an element's atoms differ by 0.05 e or more.", "A Bader charge is not an oxidation state: in a salt it's usually smaller, and in an alloy it also counts how the atoms share the space.", "Our own script averages the atoms' charges, and gives any maximum of the density on a bond between two like atoms of a non-metal or metalloid to those atoms.", "Electrons between the atoms, as in an electride, count as an atom's unless the density has a maximum there."], "structure": {"cell": {"a": 6.431, "b": 10.289, "c": 10.972}, "sites": [["Mg", "2a", 0, 0, 0.0001], ["Mg", "2a", 0, 0, 0.4984], ["Mg", "2b", 0.5, 0, 0], ["Mg", "4c", 0.2469, 0, 0.2475], ["Mg", "4d", 0, 0.2508, 0.3294], ["Mg", "4e", 0.5, 0.251, 0.3302], ["Mg", "8f", 0.2511, 0.2507, 0.0805], ["In", "2b", 0.5, 0, 0.4892], ["In", "4c", 0.2492, 0, 0.7511]], "relaxed_in": "r²SCAN", "starting_structure": "a calculated one from the Alexandria database"}, "values": {"mean_charges_e": {"Mg": 0.51, "In": -1.9}, "charges_of_unlike_sites_e": {"Mg1": 0.41, "Mg2": 0.7, "Mg3": 0.77, "Mg4": 0.28, "Mg5": 0.0, "Mg6": 0.84, "Mg7": 0.62, "In1": -2.1, "In2": -1.8}, "mean_basin_volumes_Å3": {"Mg": 17.4, "In": 42.4}, "electrons_outside_the_atoms_per_formula_unit": 0.89}, "ground_state": {"method": "r²SCAN", "program": "dft", "energy_above_hull_meV_per_atom": 37, "magnetic_order": "none"}, "notes_on_the_results": {"notes": ["The density has maxima away from the nuclei, whose 0.89 electrons per formula unit belong to no atom.", "Those maxima are faint: on the way to a nearby nucleus the density falls by at most 0.0068%. The charges of a formula unit's atoms add up to the electrons outside the atoms, and so depend on them too.", "Without the faint maxima, the charge of one of Mg's sites would be about 0.45 e lower, by a rough estimate that shares each maximum equally among its nearest atoms.", "A run by PAW on the same build, with a cutoff of 700 eV, has 0.84 electrons per formula unit outside the atoms, and the same charges within 0.02 e.", "The basins leave out 2% of the cell, where the density is under 0.001 electrons per bohr³ or belongs to no atom."]}, "run_times": {"this_property": ["r²SCAN single point with Bader charges (16 atoms, 250 k-points): 28 s on 16 vCPUs (AMD EPYC).", "r²SCAN all-electron LAPW single point with Bader charges (16 atoms, 250 k-points): 4.3 min on 4 vCPUs (Intel Xeon).", "r²SCAN single point with Bader charges (16 atoms, 250 k-points, 700 eV cutoff): 69 s on 4 vCPUs (Intel Xeon).", "Together these used 29 vCPU-minutes."]}}